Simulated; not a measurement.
{"formula": "Hf3TiN4", "space_group": "Pm-3m", "property": "orbital make-up of the electronic states", "method": {"name": "r²SCAN, with Löwdin's projections of the states", "program": "our DFT code", "known_error": "In our tests on 61 crystals, our DFT code and VASP agreed within 0.05 eV on a centre and 1 point on a share nine times in ten, but another choice of orbitals often changes a share by 10 to 60% of itself, and typically moves a centre by 0.1 eV, or by 0.3 for an early metal's d and 0.7 for a metal's p."}, "notes": ["Our DFT code projects the states on free atoms' orbitals, made orthogonal by Löwdin's method, and our own script averages over energy, so counts and shares are approximate.", "A shell's centre is the mean energy of the middle 80% of its filled states, over all its element's atoms, and its marks are the means around their 10% and 90% points. Its count includes its share of the bonds, so a formally empty shell has one too.", "What a shell has below the lowest energy that is counted, as in the 2s bands of N, O and F, is left out, so its count can be short.", "Energies are from the Fermi level, and states are counted down to −12 eV. A shell may have gaps between its marks, so its centre is a mean and needn't be a level. Weight in a distant band can pull a mark far out, and the centre too.", "Densities of states are of both spins, and are converged to about 5%, except beside narrow peaks and in dips. Those at the Fermi level are averaged over about 0.1 eV, so beside a steep edge they take in its tail.", "The rest of the states lies in shells that aren't named, such as most elements' outer s, or in no orbital, as between the atoms. Most metals' empty p shells aren't projected on, so their neighbours' counts and shares take in part of that weight.", "These states are calculated without spin–orbit coupling, which would split Hf 5d."], "caution": "The crystal's structure or ground state is in some doubt; see the notes after the results.", "structure": {"cell": {"a": 4.469}, "sites": [["Hf", "3c", 0, 0.5, 0.5], ["Ti", "1a", 0, 0, 0], ["N", "1b", 0.5, 0.5, 0.5], ["N", "3d", 0.5, 0, 0]], "relaxed_in": "r²SCAN", "starting_structure": "an ordered model of a disordered alloy, made by putting other elements into a structure from the Materials Project or the Crystallography Open Database and relaxing it with the learned potential PET-OMat"}, "values": {"filled_shells": {"Hf 5d": {"electrons_per_atom": 2.4, "centre_eV": -4.9, "lower_mark_eV": -7.6, "upper_mark_eV": -0.7}, "Ti 3d": {"electrons_per_atom": 2.6, "centre_eV": -3.24, "lower_mark_eV": -6.4, "upper_mark_eV": -0.2}, "N 2p": {"electrons_per_atom": 4.2, "centre_eV": -5.74, "lower_mark_eV": -7.5, "upper_mark_eV": -3.9}}, "states_at_the_fermi_level_per_eV_per_atom": 0.35, "mean_states_per_eV_per_atom_in_ranges_from_the_fermi_level": {"−1.5 to 0 eV": 0.25, "−0.3 to 0 eV": 0.35, "0 to 0.3 eV": 0.38, "0 to 1.5 eV": 0.47}, "shares_at_the_fermi_level_percent": {"Hf 5d": 41, "Ti 3d": 41, "N 2p": 15, "the rest": 3}, "states_at_the_fermi_level_per_eV_per_atom_of_its_element": {"Hf 5d": 0.38, "Ti 3d": 1.14, "N 2p": 0.1}}, "ground_state": {"method": "r²SCAN", "program": "our DFT code", "energy_above_hull_meV_per_atom": 42, "magnetic_order": "antiferromagnetic"}, "notes_on_the_results": {"notes": ["Within 1.5 eV of the Fermi level the density of states, per eV and atom and averaged over about 0.1 eV, is highest (0.55) at +0.60 eV. Within 1.5 eV of the Fermi level it is lowest (0.15) at the lower end of that range.", "The remaining notes are on the crystal's structure and ground state.", "Only some starts reach its moments, and DFT often gives such a metal moments that the real one lacks, so this one's may not be real.", "Relaxing the crystal in its magnetic order failed or led to another order, so its structure is not its own minimum."]}, "run_times": {"this_property": ["Our DFT code, r²SCAN single point with density of states (16 atoms, 288 k-points, 1,815-point k-mesh for the density of states, spin-polarised): 32 s on 16 vCPUs (AMD EPYC)."]}}